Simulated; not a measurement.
{"property": "migration barrier, by several methods", "host": "MgO", "host_structure": "rock-salt", "defect": "interstitial Ti", "charge": 4, "unpaired_electrons": 0, "definition": "The highest point of the lowest path that was found on which the guest can travel without end in at least one direction, counted from the defect's lowest form (a form is a relaxed local minimum), at a fixed charge and spin. As for diffusion in equilibrium, the path needn't pass through that form, though a guest that starts there has to get out of it first. The guest may take a host atom's site while that atom stays beside it (within 3.3 Å for the lowest form, unless the path has a lower one, and about 4.7 Å on the way, or 0.3 Å more in the larger cell). It leaves out the energy to form the defect, and any trapping at others. That path is r²SCAN's, for travel in all three dimensions. A rough first look in r²SCAN tried the charges +4, +3 and +2. This one was taken as the lowest of those over part of the gap. It needn't be the stable one at a given Fermi level.", "in_every_method": "The structures are r²SCAN's, in fixed supercells on the host's r²SCAN lattice, and the other methods' values are at those. A method shares the doubts of those that it builds on. There is no zero-point, thermal or spin–orbit term, and the two functionals have no added dispersion term. The values are for supercells with no spin polarisation, and a state with opposite moments on two parts of the defect can be lower. A charged cell has a uniform background, and no correction, which would nearly cancel in a barrier.", "check_against_measurements": "The only measured barriers of interstitials in oxides were of H, Li and He in TiO₂, SnO₂ and In₂O₃. The methods agreed far better with each other than with those. The search can miss a lower form or path, which no later method would mend, and a measured barrier can include trapping or be along a harder direction.", "methods": [{"method": "r²SCAN", "program": "dft", "how": "Plane-wave PAW DFT, on the host's r²SCAN lattice, with the supercell fixed and all atoms free. Forms were relaxed from many starts and joined by climbing-image elastic bands, in r²SCAN at 420 eV, in 128 sites with one mean-value k-point. The search then went on from its low forms and hops in 250 sites with the Γ point. In all it took 164 relaxations and 100 bands in r²SCAN. r²SCAN's barrier is from single points on the deciding structures, at 520 eV with one mean-value k-point. Those runs were made earlier, and aren't among the times below.", "known_error": "It missed 5 measured barriers in oxides by 0.42 eV on average (at worst 1.16 too low).", "doubts": ["Some of these results are doubtful; see the notes after them."], "barrier_eV": 2.43, "notes_on_the_results": {"doubts": ["In r²SCAN another form that isn't compact lies up to 0.3 eV below the one that the barrier counts from. It isn't the zero here, so the barrier may be too low by that much, or the defect may break up before it travels."]}}, {"method": "HSE06", "program": "dft", "how": "r²SCAN's value, plus the change from r²SCAN to HSE06 in self-consistent single points, in 128 sites at 520 eV with one mean-value k-point.", "known_error": "It missed 5 measured barriers in oxides by 0.44 eV on average (at worst 1.17 too low).", "barrier_eV": 2.43}, {"method": "RPA+ on r²SCAN's orbitals", "program": "dft", "how": "r²SCAN's value, plus the change from r²SCAN to exact exchange with random-phase correlation and a local short-range correction, evaluated once on r²SCAN's orbitals. That is for the whole cell of 128 sites at 500 eV, without the cores' correlation, at the one k-point (½, ½, 0).", "known_error": "It missed 5 measured barriers in oxides by 0.47 eV on average (at worst 1.16 too low). Another k-point moved its change by up to 0.24 eV in a test with a small gap, and by 0.03 or less in four others.", "barrier_eV": 2.52, "each_run_with_its_scf": ["36.7 minutes on 32 vCPUs, with 31 GiB", "35.4 minutes on 32 vCPUs, with 31 GiB"]}, {"method": "RPA+ on HSE06's orbitals", "program": "dft", "how": "HSE06's value, plus the change from HSE06 to exact exchange with random-phase correlation and a local short-range correction, evaluated once on HSE06's orbitals. That is for the whole cell of 128 sites at 500 eV, without the cores' correlation, at the one k-point (½, ½, 0).", "known_error": "It missed 5 measured barriers in oxides by 0.47 eV on average (at worst 1.16 too low). Other k-points moved its change by up to 0.05 eV in five hops in Si and Ge.", "barrier_eV": 2.56, "each_run_with_its_scf": ["85.5 minutes on 60 vCPUs, with 44 GiB", "56.2 minutes on 60 vCPUs, with 44 GiB"]}, {"method": "CCSD(T) embedded in RPA+", "program": "dft", "how": "The value in RPA+ on HSE06's orbitals, plus the change when coupled cluster with singles, doubles and perturbative triples replaces it for a region around the defect, in the same cell and at the same k-point. It keeps about 8 to 11 virtual natural orbitals for each occupied one, with an MP2 correction for more. The rest of the crystal stays in RPA+.", "known_error": "It missed 5 measured barriers in oxides by 0.46 eV on average (at worst 1.13 too low). A larger region or more virtual orbitals moved it by up to 0.03 eV in five simple closed-shell hops.", "why_null": "It wasn't run, since a region of whole shells, with all the nearest neighbours of the atoms that change, would have over about 48 occupied orbitals, the limit that was set for these machines' memory.", "barrier_eV": null}], "structures": {"about": "r²SCAN's places in the smaller cell, in Å, of the atoms near the change, at the minimum and then at the saddle, where like atoms are paired by nearness. The saddle needn't lie beside the minimum, so the arrows needn't show a single hop, and an atom's periodic image may be nearer to the guest than the place that is shown.", "unit_cell_ang": [[4.204, 0.0, 0.0], [0.0, 4.204, 0.0], [0.0, 0.0, 4.204]], "supercell_ang": [[0.0, 8.409, 8.409], [8.409, 0.0, 8.409], [8.409, 8.409, 0.0]], "atoms": ["Ti 0.00 0.00 0.00 → 0.83 -0.78 0.78", "Mg -0.27 1.97 -1.97 → -0.60 0.66 -0.66", "Mg 1.12 3.22 -3.22 → 0.08 2.30 -2.30", "O -0.01 0.05 1.93 → -0.03 0.08 2.08", "O -0.01 -1.93 -0.05 → -0.03 -2.08 -0.08", "O 1.97 0.05 -0.05 → 2.13 0.08 -0.08", "O 2.13 4.29 -4.29 → 2.08 4.30 -4.30", "O 2.08 -2.03 2.03 → 1.88 -1.83 1.83", "O -1.99 0.05 -0.05 → -2.20 0.02 -0.02", "O -0.02 2.04 -0.03 → 0.03 2.25 -0.02", "O -0.02 0.03 -2.04 → 0.03 0.02 -2.25", "O 2.11 2.13 -2.12 → 2.10 2.16 -2.16", "O 0.00 2.15 -4.23 → 0.01 2.16 -4.28", "O 0.00 4.23 -2.15 → 0.01 4.28 -2.16", "O -2.16 2.14 -2.14 → -2.00 2.06 -2.06", "Mg 2.37 1.88 -4.54 → 2.12 2.14 -4.28", "Mg 2.36 4.54 -1.89 → 2.12 4.28 -2.14", "Mg -0.26 4.49 -4.49 → 0.00 4.22 -4.22", "Mg -2.18 0.01 -2.20 → -2.25 -0.03 -2.30", "Mg -2.18 2.20 -0.02 → -2.25 2.30 0.03", "Mg 0.00 -2.05 2.05 → -0.24 -2.34 2.34", "Mg 2.15 0.06 2.09 → 2.39 0.29 2.33", "Mg 2.15 -2.09 -0.06 → 2.39 -2.34 -0.29", "Mg -2.15 2.15 -4.28 → -2.09 2.14 -4.27", "Mg -2.15 4.28 -2.15 → -2.09 4.27 -2.14", "Mg -2.15 -2.09 -0.06 → -2.20 -2.07 -0.06", "Mg -2.15 0.05 2.09 → -2.20 0.06 2.07", "Mg -0.01 4.31 -0.02 → 0.01 4.31 -0.04", "Mg -0.01 0.02 -4.31 → 0.01 0.04 -4.31", "Mg 2.14 2.19 -0.02 → 2.12 2.25 -0.06", "Mg 2.14 0.02 -2.19 → 2.12 0.06 -2.25", "Mg 0.00 -2.09 -2.20 → -0.01 -2.07 -2.25", "Mg 0.00 2.21 2.09 → -0.01 2.25 2.07"]}, "run_times": ["r²SCAN single point, in the DFT code, 2 runs (129 atoms): 11 to 13 s each on 16 vCPUs (AMD EPYC).", "HSE06 single point, in the DFT code, 2 runs (129 atoms): 58 to 70 s each on 16 vCPUs (AMD EPYC, Intel Xeon).", "RPA+ single point on r²SCAN's orbitals, in the DFT code, 2 runs (129 atoms): 2,125 to 2,203 s each on 32 vCPUs (AMD EPYC).", "RPA+ single point on HSE06's orbitals, in the DFT code, 2 runs (129 atoms): 3,375 to 5,130 s each on 60 vCPUs (Intel Xeon)."]}